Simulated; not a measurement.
{"formula": "C12H8B2Br2O2", "space_group": "P2_1/c", "property": "Bader charges", "method": {"name": "r²SCAN+rVV10, with Bader's analysis of the density", "program": "our DFT code", "known_error": "In our tests on over 100 crystals, our DFT code's and VASP's mean charges of an element differed by 0.01 e in the median, and by about 0.3 e at most, in perchlorates, where our DFT code's match a calculation with all the electrons."}, "notes": ["Sites are numbered by element in the order of the structure's list, and are given only where an element's atoms differ by 0.05 e or more.", "A Bader charge is not an oxidation state: in a salt it's usually smaller, and in an alloy it also counts how the atoms share the space.", "Our own script averages the atoms' charges, and gives any maximum of the density on a bond between two like atoms of a non-metal or metalloid to those atoms.", "The remaining notes are on the crystal's structure and ground state.", "In a crystal of molecules, the gap in r²SCAN+rVV10 was typically 35 to 45% narrower than by G₀W₀ in our tests."], "structure": {"cell": {"a": 8.937, "b": 3.848, "c": 17.956, "beta": 112.75}, "sites": [["C", "4e", 0.0578, 0.1716, 0.4138], ["C", "4e", 0.1004, 0.0908, 0.3492], ["C", "4e", 0.1708, 0.1712, 0.9817], ["C", "4e", 0.2561, 0.1657, 0.3548], ["C", "4e", 0.3274, 0.094, 0.9869], ["C", "4e", 0.3751, 0.1801, 0.9224], ["H", "4e", 0.0134, 0.5304, 0.7955], ["H", "4e", 0.064, 0.6143, 0.0902], ["H", "4e", 0.1383, 0.1054, 0.0322], ["H", "4e", 0.4501, 0.6823, 0.164], ["B", "4e", 0.4444, 0.5991, 0.5646], ["O", "4e", 0.3755, 0.6949, 0.6171], ["Br", "4e", 0.2951, 0.0421, 0.2598]], "relaxed_in": "r²SCAN+rVV10", "starting_structure": "a measured one from the Crystallography Open Database"}, "values": {"mean_charges_e": {"C": -0.25, "H": 0.2, "B": 2.18, "O": -1.4, "Br": -0.11}, "charges_of_unlike_sites_e": {"C1": -0.03, "C2": 0.01, "C3": -0.04, "C4": -0.15, "C5": -0.65, "C6": -0.62, "H1": 0.07, "H2": 0.08, "H3": 0.07, "H4": 0.59}, "mean_basin_volumes_Å3": {"C": 11.3, "H": 5.2, "B": 2.5, "O": 18.2, "Br": 33.3}}, "ground_state": {"method": "r²SCAN+rVV10", "program": "our DFT code", "energy_above_hull_meV_per_atom": 257, "magnetic_order": "none"}, "run_times": {"this_property": ["Our DFT code, r²SCAN+rVV10 single point with Bader charges (52 atoms, 80 k-points): 36 s on 16 vCPUs (AMD EPYC)."]}}